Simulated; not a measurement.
{"formula": "Mg14CuZn", "space_group": "P-6m2", "property": "optical response and colour of a metal", "method": {"name": "r²SCAN", "program": "dft", "known_error": "In our tests on 21 metals, its reflectance near 633 nm missed the measured one by 4 percentage points in the median, but by 19 to 28 in copper, TiN and AuAl₂, and in an earlier test by 38 in VN."}, "notes": ["The spectrum is that of independent particles, without local fields or spin–orbit coupling. The free electrons' damping isn't calculated, but taken as 0.1 eV. The transitions between bands are smeared by 0.1 eV, and their lifetimes, which would smooth peaks and dips, are left out.", "A reflectance is a flat surface's at normal incidence, and the colour is that of its mirror reflection in daylight. They and ε are means over polarisations. The film is free-standing and has that mean ε, and the sunlight is AM1.5G. The sphere is far smaller than the wavelength, and a value for a range is a mean over photon energy.", "The lowest plasmon is taken as the first energy at which ε₁ rises through zero with an ε₂ under 2, or under 5 if that zero is sharp. The strongest peak of energy loss can lie far higher. Over 8 eV ε₁ often grazes zero, so the plasmon can be many eV wide, and another zero could have counted. Its energy hasn't been tested against measurement."], "structure": {"cell": {"a": 6.224, "c": 9.924}, "sites": [["Mg", "2g", 0, 0, 0.2511], ["Mg", "3j", 0.8344, 0.1656, 0], ["Mg", "3k", 0.8332, 0.1668, 0.5], ["Mg", "6n", 0.495, 0.505, 0.2467], ["Cu", "1c", "1/3", "2/3", 0], ["Zn", "1d", "1/3", "2/3", 0.5]], "relaxed_in": "r²SCAN", "starting_structure": "a calculated one from the Alexandria database"}, "values": {"unscreened_plasma_energy_of_free_electrons_eV": 5.91, "least_unscreened_plasma_energy_over_polarisations_eV": 5.79, "polarisation_of_plasmon_and_onset": "none, as they are those of the mean ε", "lowest_plasmon_eV": 11.16, "interband_onset_eV": null, "reflectance_percent": {"450 nm": 90, "550 nm": 90, "633 nm": 89, "650 nm": 89}, "permittivity_at_633_nm": {"ε1": -35, "ε2": 13}, "interband_ε2": {"0.5 eV": 73, "0.75 eV": 85, "1 eV": 111, "1.25 eV": 62, "1.5 eV": 37, "2 eV": 12, "3 eV": 3.1, "5 eV": 0.69}, "plasmonic_quality_−ε1/ε2_at_633_nm": 2.7, "colour_CIELAB": {"L*": 96, "a*": 0, "b*": 0, "C*": 0}, "sunlight_absorbed_by_an_opaque_piece_percent": 13, "daylight_through_a_10_nm_film_percent": 20, "width_of_hyperbolic_range_eV": 0.0, "absorption_of_a_small_sphere_in_water_um2_per_um3": {"400 to 700 nm": 4.9, "700 to 1350 nm": 1.3}, "mean_interband_ε2_from_800_to_2500_nm": 77}, "ground_state": {"method": "r²SCAN", "program": "dft", "energy_above_hull_meV_per_atom": 62, "magnetic_order": "none"}, "notes_on_the_results": {"notes": ["The free electrons' plasma energy is 5.91 eV (5.8 across c and 6.1 along c). The mean ε₁ first rises through zero at 0.79 eV, but with an ε₂ of 107 that is too damped to count as a plasmon. The lowest zero that is sharp, or has little loss, is the plasmon at 11.16 eV.", "Up to 8 eV, the mean ε₂ of the transitions between bands has a local peak of 134 at 0.9 eV. It is already over 1 at 0.3 eV, the lowest energy that is looked at, so no onset is given. But it falls under 1 higher up. Counting only energies below 5 eV, it stays there longest from 4.40 eV, and that stretch lasts up to 20 eV, as far as is looked. A clear window, in which it stays under 1 just above the plasmon, is looked for only where the plasmon lies under 5 eV.", "The absorption of a small sphere of it in water has no strong, clear peak between 0.5 and 5 eV, but rises to 371 μm² per μm³ by 5 eV. The sphere's plasmon needs ε₁ near −3.5 and a small ε₂.", "From 0.74 eV to 0.84 eV, ε₁ is negative for one polarisation and positive for another. But to count as hyperbolic it has to be larger in size than ε₂ in both, and no such range is 0.05 eV wide. Within that stretch it comes nearest at 0.80 eV, where ε is 12 + 113i across c and −21 + 105i along c."]}, "run_times": {"this_property": ["r²SCAN single point with independent-particle optics (16 atoms, 245 k-points, 184 bands, k·p interpolation between the k-points): 2.6 min on 4 vCPUs (AMD EPYC)."]}}